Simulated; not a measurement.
{"formula": "Au2Ga2Se3S", "space_group": "C2", "property": "lattice thermal conductivity", "of": {"temperature_K": 600}, "method": {"name": "the phonons' Boltzmann equation with three-phonon, four-phonon and isotope scattering, and wave-like tunnelling between branches, on forces from r²SCAN", "program": "The DFT code, phono3py 4.13 and FourPhonon 1.3, with our own scripts for the force constants", "known_error": "In our test of r²SCAN near 300 K on 7 crystals with such strongly damped phonons, it was typically a factor of 1.4 from the measured value, and mostly too low."}, "notes": ["The crystal is taken as perfectly ordered, and any mixing of its elements on one kind of site, as in a solid solution, would usually lower the conductivity, and greatly if their masses differ widely.", "The conductivity is a mean over directions, for the perfect lattice as it is at 0 K, whether or not that survives to this temperature.", "The force constants were fitted to the forces in 178 randomly displaced supercells, with Born charges found by perturbation theory with r²SCAN.", "The strongest bonds set the cubic forces' share, which says little of a loosely held atom.", "The carriers' medians are weighted by the heat that each mode carries, and that of the free path needn't be the product of the other two. These medians follow whichever modes still carry the heat, so more scattering can raise them.", "Branches are counted from the lowest at each wavevector.", "The phonons' mesh has 1,430 wavevectors, and a listed mode's share of the heat is that of all its equivalent wavevectors together. The modes nearest Γ also stand for the longer waves that the mesh misses, so their shares, and those of the lowest frequencies, depend on the mesh. The four-phonon rates are sampled at random, so the lifetime and share of a mode that is scattered mostly that way can be far off.", "Tunnelling between branches is in the conductivity, and is left out of the shares of the heat and of the medians.", "An element's sites are numbered in the order in which the structure lists them.", "Wavevectors q are in the reciprocal axes of the conventional cell.", "The values leave out spin–orbit coupling.", "The remaining notes are on the crystal's structure and ground state.", "The gap in r²SCAN is typically 20 to 30% too narrow, by our tests.", "With spin–orbit coupling a gap in r²SCAN is usually too narrow, so it needn't be nearer the real one than the gap without."], "caution": "Some of these results are doubtful; see the notes after them.", "structure": {"cell": {"a": 12.291, "b": 5.989, "c": 6.057, "beta": 120.6}, "sites": [["Au", "4c", 0.1301, 0, 0.7077], ["Ga", "4c", 0.1242, 0.4964, 0.3538], ["Se", "2a", 0, 0.7349, 0], ["Se", "4c", 0.2721, 0.6983, 0.7489], ["S", "2b", 0, 0.3125, 0.5]], "relaxed_in": "r²SCAN", "starting_structure": "a calculated one from the Open Quantum Materials Database"}, "values": {"conductivity_W_per_m_K": 0.48, "conductivity_by_axis_W_per_m_K": {"a": 0.5, "b": 0.5, "c": 0.33}, "principal_conductivities_W_per_m_K": [0.33, 0.5, 0.61], "isotopically_pure_conductivity_W_per_m_K": 0.48, "conductivity_in_100_nm_grains_W_per_m_K": 0.4, "conductivity_by_axis_within_one_100_nm_grain_W_per_m_K": {"a": 0.42, "b": 0.42, "c": 0.29}, "frequency_below_which_heat_is_carried_in_100_nm_grains_cm-1": {"50%": 23, "90%": 110}, "percent_of_heat_by_the_lowest_three_branches_in_100_nm_grains": 73, "lattice_thermal_diffusivity_mm2_per_s": 0.28, "isochoric_heat_capacity_MJ_per_m3_K": 1.7, "heat_carriers": {"median_free_path_nm": 14, "median_speed_km_per_s": 1.5, "median_lifetime_ps": 8.2, "percent_of_heat_capacity_that_carries_half_the_heat": 0.34}, "frequency_below_which_heat_is_carried_cm-1": {"50%": 19, "90%": 100}, "percent_of_heat_by_frequency_cm-1": {"0 to 20": 51, "20 to 40": 28, "40 to 60": 4, "60 to 80": 3, "80 to 100": 4, "100 to 120": 3, "120 to 140": 1, "140 to 160": 0, "160 to 180": 1, "over 180": 5}, "percent_of_heat_by_branch": {"1": 25, "2": 38, "3": 16, "4": 1, "5": 1, "6": 2, "7 to 24": 17}, "modes_that_carry_the_most_heat": [{"branch": 2, "at": "q = (0, 1/13, 0)", "equivalent_wavevectors": 2, "frequency_cm-1": 10, "speed_km_per_s": 2.2, "lifetime_ps": 81, "percent_of_heat": 4.4}, {"branch": 2, "at": "q = (1/5, 0, 0)", "equivalent_wavevectors": 2, "frequency_cm-1": 14, "speed_km_per_s": 2.2, "lifetime_ps": 39, "percent_of_heat": 3.1}, {"branch": 2, "at": "q = (1/55, 0, 1/11)", "equivalent_wavevectors": 2, "frequency_cm-1": 9, "speed_km_per_s": 1.9, "lifetime_ps": 49, "percent_of_heat": 3.0}, {"branch": 1, "at": "q = (1/5, 1/13, 0)", "equivalent_wavevectors": 4, "frequency_cm-1": 9, "speed_km_per_s": 1.7, "lifetime_ps": 36, "percent_of_heat": 2.9}, {"branch": 2, "at": "q = (2/11, 0, −1/11)", "equivalent_wavevectors": 2, "frequency_cm-1": 10, "speed_km_per_s": 2.0, "lifetime_ps": 40, "percent_of_heat": 2.5}, {"branch": 1, "at": "q = (1/5, 0, 0)", "equivalent_wavevectors": 2, "frequency_cm-1": 10, "speed_km_per_s": 1.7, "lifetime_ps": 41, "percent_of_heat": 2.1}, {"branch": 3, "at": "q = (0, 1/13, 0)", "equivalent_wavevectors": 2, "frequency_cm-1": 12, "speed_km_per_s": 2.7, "lifetime_ps": 24, "percent_of_heat": 2.0}, {"branch": 3, "at": "q = (1/5, 0, 0)", "equivalent_wavevectors": 2, "frequency_cm-1": 16, "speed_km_per_s": 2.4, "lifetime_ps": 19, "percent_of_heat": 1.9}], "heat_capacity_weighted_anharmonic_linewidth_percent_of_frequency": 6.8, "that_linewidth_without_four_phonon_scattering_percent": 4.0, "cubic_forces_at_classical_thermal_displacements_percent_of_harmonic": 30, "four_phonon_percent_of_heat_carrying_phonons_scattering": 25, "tunnelling_percent_of_conductivity": 25}, "ground_state": {"method": "r²SCAN", "program": "dft", "energy_above_hull_meV_per_atom": 71, "magnetic_order": "none"}, "notes_on_the_results": {"notes": ["The direction of the lowest principal value lies 7° from c.", "The conductivity would be 28% higher without four-phonon scattering, and unchanged in the relaxation-time approximation.", "Our own correction for the longest sound waves, which phono3py's mesh samples poorly, gives 12% of the conductivity.", "The grains' walls are taken to scatter every phonon. The conductivity in grains includes 0.12 W/(m K) of tunnelling, which was calculated again with the walls' scattering added to the modes' widths. The values by axis within one grain include tunnelling.", "Tunnelling isn't calculated again for the mean values without four-phonon scattering and with one isotope of each element, but is held at 0.12 W/(m K).", "By the fitted force constants, the lowest optical mode at Γ is 41 cm⁻¹, moving the atoms mostly along c, with 96% of its kinetic energy on Au; and the lowest mode of the waves that double the cell, at q = (0, 0, 1/2), is 23 cm⁻¹, moving the atoms mostly along a, with 73% of its kinetic energy on Au and 15% on Se (15% on Se2). Under 40 cm⁻¹ the fit can be off by tens of cm⁻¹, and can hide a weak instability. A mode can be low because its atoms are heavy, so these shares needn't show which atom is held most loosely.", "At 600 K its phonons are strongly damped. Heat then also shifts their frequencies, which is left out, and can change the value by a third or more.", "A separate calculation of its harmonic spectrum, by frozen waves, found no imaginary mode at its own wavevectors.", "The remaining notes are on the crystal's structure and ground state.", "The crystal's relaxation moved far from the starting structure."]}, "run_times": {"this_property": ["Drawing of randomly displaced supercells: 1 s on 4 vCPUs (AMD EPYC).", "r²SCAN single point, 76 runs: from 5 s (32 atoms, 12 k-points) to 51 s (40 atoms, 2×2×2 k-mesh) on 16 vCPUs, summing to 22 min.", "r²SCAN single point, 106 runs: from 25 s (24 atoms, 9 k-points) to 52 s (40 atoms, 6 k-points) on 4 vCPUs (Intel Xeon), summing to 65 min.", "r²SCAN DFPT permittivity and Born charges with their ground state (8 atoms, 75 k-points, further k-points of its own for the field's response): 53 s on 16 vCPUs (Intel Xeon).", "phono3py and FourPhonon, phonon Boltzmann transport with three-phonon scattering and randomly sampled four-phonon processes, after a fit of force constants to given forces (8 atoms, 1,430 three-phonon q-points): 4.0 min on 16 vCPUs (AMD EPYC).", "Together these used 11 vCPU-hours."]}}